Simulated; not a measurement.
{"formula": "Pb3Bi(PO4)3", "space_group": "Cc", "property": "relaxed structure and ground state", "method": {"name": "BEEF-vdW", "program": "VASP 6.6.1", "in_general": "The crystal is relaxed with density functional theory in VASP, a plane-wave PAW code, using BEEF-vdW, a nonlocal van der Waals functional that was trained on molecules, solids and surfaces, with spin. DFT starts from a learned potential's guess (PET-MAD or PET-OMat) where that lies near the starting structure, and from the starting structure too where the guess goes far. A few collinear magnetic orders are tried wherever a moment survives, and the relaxation keeps the starting symmetry unless such an order lowers it. All this is at 0 K, for perfectly ordered crystals, without zero-point energy, spin–orbit coupling or a Hubbard U. VASP gives the energies, forces and stresses, and our own optimiser moves the atoms and the cell, with the stress corrected for the finite cutoff.", "caveats": ["Spin–orbit coupling, which is left out, may narrow this gap. In our tests on 266 insulators with bismuth, pooled over methods from PBE and r²SCAN to hybrids and G₀W₀, it took 0.45 eV off the gap in the median, and up to 1.7.", "The real crystal is cubic, with Pb and Bi mixed on one site. This is an ordered model of it."]}, "values": {"volume_Å3_per_atom": 15.74, "density_g_per_cm3": 6.19, "formation_energy_eV_per_atom": -1.931, "band_gap_eV": 3.7, "least_direct_gap_eV": 3.8, "magnetic_order": "none"}, "structure": {"cell": {"a": 10.626, "b": 15.005, "c": 9.186, "beta": 125.25}, "sites": [["Pb", "4a", 0, 0.0044, 0], ["Pb", "4a", 0.0813, 0.4277, 0.8575], ["Pb", "4a", 0.1058, 0.2522, 0.2012], ["Bi", "4a", 0.3334, 0.1665, 0.8526], ["P", "4a", 0.2492, 0.3697, 0.6041], ["P", "4a", 0.3142, 0.0614, 0.4816], ["P", "4a", 0.4473, 0.3104, 0.2238], ["O", "4a", 0.0454, 0.1307, 0.6837], ["O", "4a", 0.0816, 0.3404, 0.4481], ["O", "4a", 0.1577, 0.076, 0.3019], ["O", "4a", 0.2524, 0.4076, 0.7623], ["O", "4a", 0.2762, 0.3395, 0.1103], ["O", "4a", 0.2917, 0.0709, 0.6355], ["O", "4a", 0.2994, 0.4415, 0.5268], ["O", "4a", 0.3525, 0.285, 0.6635], ["O", "4a", 0.3746, 0.0362, -0.0007], ["O", "4a", 0.4371, 0.1265, 0.5063], ["O", "4a", 0.458, 0.2118, 0.1781], ["O", "4a", 0.5138, 0.3213, 0.4238]], "relaxed_in": "BEEF-vdW", "starting_structure": "a calculated one from the Materials Project", "before_relaxation": {"space_group": "Cc", "cell": {"a": 10.587, "b": 14.959, "c": 9.133, "beta": 125.32}, "sites": [["Pb", "4a", 0, 0.0028, 0], ["Pb", "4a", 0.0849, 0.427, 0.8633], ["Pb", "4a", 0.1113, 0.2498, 0.2033], ["Bi", "4a", 0.339, 0.1659, 0.8565], ["P", "4a", 0.2539, 0.3718, 0.611], ["P", "4a", 0.3186, 0.0629, 0.4808], ["P", "4a", 0.4476, 0.31, 0.2259], ["O", "4a", 0.0512, 0.1249, 0.7032], ["O", "4a", 0.0855, 0.3457, 0.4472], ["O", "4a", 0.168, 0.0782, 0.293], ["O", "4a", 0.2547, 0.4061, 0.771], ["O", "4a", 0.2728, 0.3321, 0.095], ["O", "4a", 0.2838, 0.076, 0.6251], ["O", "4a", 0.3099, 0.4476, 0.5456], ["O", "4a", 0.3568, 0.2863, 0.668], ["O", "4a", 0.3775, 0.0361, 0.0036], ["O", "4a", 0.448, 0.1262, 0.515], ["O", "4a", 0.4724, 0.2127, 0.1838], ["O", "4a", 0.4931, 0.3193, 0.42]]}}, "notes_on_the_results": {"notes": ["Relaxed Pb₃Bi(PO₄)₃: space group Cc, 38 atoms in the primitive cell, 15.74 Å³ per atom, 6.19 g/cm³", "Neighbours: Pb1, Pb2 and Pb3 have 6 O at 2.41 to 2.83 Å [more O from 3.33 Å]. Bi has 6 O (3 at 2.25 to 2.28 and 3 at 2.57 Å). P1, P2 and P3 have 4 O at 1.54 to 1.57 Å. O1, O8 and O11 have 1 P at 1.56 Å, 1 Pb at 2.50 to 2.57 Å and 1 Bi at 2.57 Å. O2, O6 and O9 have 1 P at 1.57 Å, 1 Bi at 2.25 to 2.28 Å (P–O–Bi 142 to 146°) and 1 Pb at 2.76 to 2.83 Å. O3, O4 and O10 have 1 P at 1.54 Å and 2 Pb at 2.45 to 2.75 Å. O5, O7 and O12 have 1 P at 1.54 to 1.55 Å and 2 Pb (1 at 2.41 to 2.43 and 1 at 2.73 Å).", "Formation energy: −1.931 eV per atom, from fcc Pb (space group Fm-3m), rhombohedral Bi (space group R-3m), black P (space group Cmce; measured enthalpies usually start from red P or else from white P, which lies higher) and O₂ molecules.", "Magnetism: no moments survive from a start with parallel spins.", "Band gap (BEEF-vdW): 3.70 eV, indirect, from the zone-boundary point k = (1, 0, −0.5) to a point near k = (0.09, 0.37, 0.15). The least direct gap is 3.80 eV, at a point near k = (0.03, 1, −0.44). Spin–orbit coupling, which is left out, may narrow this gap. In our tests on 266 insulators with bismuth, pooled over methods from PBE and r²SCAN to hybrids and G₀W₀, it took 0.45 eV off the gap in the median, and up to 1.7. Here k is in the reciprocal axes of the conventional cell."]}, "run_times": {"this_calculation": ["The learned potential PET-MAD, first guess at the structure, which DFT may not use (38 atoms): 12 s on 4 vCPUs (Intel Xeon).", "VASP, BEEF-vdW single point, 2 runs (38 atoms): 5.5 min (36 k-points) and 7.2 min (2×2×2 k-mesh, spin-polarised, light settings) on 32 vCPUs (AMD EPYC).", "The learned potential PET-OMat, finite-difference Hessian to precondition DFT's relaxation (38 atoms): 15 s on 4 vCPUs (Intel Xeon).", "VASP, BEEF-vdW relaxation (38 atoms, 2×2×2 k-mesh, 5 steps): 11 min on 32 vCPUs (AMD EPYC).", "VASP, BEEF-vdW single point with band energies (38 atoms, 3×3×3 k-mesh, bands at 147 k-points): 29 min on 32 vCPUs (AMD EPYC).", "Together these used 28 vCPU-hours."]}}